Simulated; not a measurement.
{"formula": "CaPdIn2", "space_group": "Cmcm", "property": "phonon-limited electrical resistivity", "method": {"name": "Harmonic phonons and their coupling to the electrons by linear response in r²SCAN, without spin–orbit coupling, and then the Boltzmann equation, whose result our own script scales to the converged plasma energy", "program": "dft", "known_error": "In our tests it gave 0.35 to 1.6 times the measured resistivities of 37 compounds, and typically 0.85 times."}, "notes": ["The mesh of phonons stands for a supercell 13 Å wide. The electrons' smearing of 0.4 eV, with which the phonons were calculated, can hide a weak charge-density wave. For the sums over the Fermi surface, the phonons and their coupling were interpolated onto a much denser mesh.", "The resistivity that is given without an axis is the inverse of the conductivity's mean over directions, the mean free path is a mean too, and the plasma energy a root mean square.", "In our tests on 20 superconductors, λ in r²SCAN was typically 1.5 times the value inferred from experiment."], "caution": "Some of these results are doubtful; see the notes after them.", "structure": {"cell": {"a": 4.471, "b": 10.432, "c": 7.799}, "sites": [["Ca", "4c", 0, 0.0659, 0.25], ["Pd", "4c", 0, 0.7836, 0.25], ["In", "8f", 0, 0.3548, 0.0532]], "relaxed_in": "r²SCAN", "starting_structure": "a calculated one from the Materials Project"}, "values": {"resistivity_300K_microohm_cm": 16, "resistivity_by_axis_300K_microohm_cm": {"a": 17, "b": 22, "c": 12}, "resistivity_rise_300K_percent_per_K": 0.35, "resistivity_77K_microohm_cm": 3.1, "resistivity_of_8nm_wire_along_best_of_three_axes_300K_microohm_cm": 26, "current_weighted_mean_free_path_300K_nm": 11, "drude_lifetime_300K_fs": 13, "electronic_thermal_conductivity_by_wiedemann_franz_300K_W_per_m_K": 46, "plasma_energy_eV": 4.9, "plasma_energy_by_axis_eV": {"a": 4.8, "b": 4.2, "c": 5.6}, "root_mean_square_fermi_speed_1e6_m_per_s": 0.72, "states_of_both_spins_at_fermi_level_per_eV_per_atom": 0.4, "electron_phonon_coupling_lambda": 0.33, "transport_electron_phonon_coupling": 0.32, "phonon_energy_below_which_half_of_the_transport_coupling_lies_meV": 11, "phonon_energy_below_which_half_of_the_resistivity_at_77K_lies_meV": 10}, "ground_state": {"method": "r²SCAN", "program": "dft", "energy_above_hull_meV_per_atom": 0, "magnetic_order": "none"}, "notes_on_the_results": {"notes": ["In μΩ cm, the resistivity is 1207 times the transport coupling, λ_tr, over the square of the plasma energy in eV, times 0.98 for how fully 300 K excites the phonons, and times 1.00 for the rest: the current favours the states that scatter least, and the bands change within kT of the Fermi level. The rise with temperature and the value at 77 K are by Ziman's formula, which at 77 K lay 10 to 80% above the full Boltzmann equation in our tests.", "The wire is a square one along c, the best of three directions at right angles, whose walls scatter every electron diffusely. Wires in other directions may differ: in our two tests on cubic metals, they gave up to 7% more in NiAl, and about twice as much in ReO₃.", "The mean free path isn't scaled to the converged plasma energy, and its convergence with the mesh for the Fermi surface wasn't checked. With an eighth of the points on the mesh for the Fermi surface, the resistivity comes out 3% lower, and changes by up to 4% along single directions, and the wire's differs by 4%. The full mesh's density of states is within 3% of the converged one. The phonons' own mesh wasn't refined. At q = (0, 0, 0.5), q = (0, 1, 0.5) and q = (0.5, 0.5, 0) in the reciprocal axes of the cell that is given, where a distortion would double the primitive cell, the phonons are merely interpolated, so an instability there could be missed."]}, "run_times": {"this_property": ["r²SCAN single point, 2 runs (8 atoms): 8 s (75 k-points) and 20 s (540 k-points) on 4 vCPUs (AMD EPYC).", "r²SCAN relaxation, 2 runs (8 atoms, 5 steps): 9 s (240 k-points) and 13 s (540 k-points) on 16 vCPUs (AMD EPYC).", "r²SCAN DFPT electron–phonon coupling with its ground state, Boltzmann resistivity and Eliashberg equations (8 atoms, 324 k-points, 12-point q-mesh, 6,144-point fine k- and q-mesh): 60 min on 60 vCPUs (Intel Xeon).", "Together these used 60 vCPU-hours."]}}